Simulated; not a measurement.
{"formula": "MnP4", "space_group": "Cc", "property": "point defect", "of": {"defect": "Si on P's site", "site": ["P", "4a", 0.0303, 0.4183, 0.7624]}, "method": {"name": "DD-RSH-CAM supercell at one k-point, with the atoms held where r²SCAN left them after a search in PBEsol, and corrected for its size", "program": "VASP 6.6.1, with our DFT code for the band gap and the permittivities, and pydefect 0.10.1 for the correction", "known_error": "Four deep acceptors' levels were 0.4 to 1.2 eV deeper than measured."}, "caution": "Some of these results are doubtful; see the notes after them.", "structure": {"cell": {"a": 5.096, "b": 10.503, "c": 10.859, "beta": 93.82}, "sites": [["Mn", "4a", 0, 0.1, 0], ["Mn", "4a", 0.2184, 0.2278, 0.2217], ["P", "4a", 0.0186, 0.1156, 0.7875], ["P", "4a", 0.0303, 0.4183, 0.7624], ["P", "4a", 0.1873, 0.4498, 0.9573], ["P", "4a", 0.1951, 0.2467, 0.4405], ["P", "4a", 0.2885, 0.0555, 0.5215], ["P", "4a", 0.3033, 0.2533, 0.021], ["P", "4a", 0.4135, 0.1199, 0.7113], ["P", "4a", 0.425, 0.4276, 0.6966]], "relaxed_in": "r²SCAN", "starting_structure": "a calculated one from the Materials Project"}, "values": {"host_band_gap_eV": 2.0, "stable_charges": null, "transition_levels": null}, "ground_state": {"method": "r²SCAN", "program": "our DFT code", "energy_above_hull_meV_per_atom": 0, "magnetic_order": "none"}, "notes_on_the_results": {"notes": ["Charges from +1 to −1 were calculated, in a supercell of 80 atoms whose images lie 10.2 Å apart. There, at one mean-value k-point, away from Γ, VASP relaxed ten defect structures with PBEsol, and then, with r²SCAN, the best at each charge that the defect held. A relaxation stops, often at its first step in the second functional, once it is predicted to gain under 4 meV more in the first or 8 meV in the second, and that gain is counted. One that runs out of steps may have up to 50 meV left. The size correction (after Kumagai and Oba) uses a static permittivity of 20 to 23 by axis. Of three sites it is on the one that is lowest at a charge of −1, by 0.14 and 0.14 eV in PBEsol. Its other charges were started only there, and on another site its levels may differ. Of the eight sites that P has, only three were calculated.", "VASP then ran DD-RSH-CAM on two of the defect's structures and on the perfect cell, with the atoms held. Those are the states that were stable in r²SCAN or might become so, and the hybrid hasn't tested any other charge. The valence-band top is the perfect cell's highest level, moved by r²SCAN's step from its k-point to the true top, and the gap of 2.0 eV is DD-RSH-CAM's by our DFT code. DD-RSH-CAM's share of exact exchange falls from 100% at short range to 6% at long range, which is the inverse of the crystal's electronic permittivity, and is half way between at 0.3 Å. Where a band edge is made of d levels whose shell isn't full, DD-RSH-CAM's gap can be far too wide: by 1 to 3 eV in the monoxides from MnO to NiO (Liu et al., 2020, J. Phys.: Condens. Matter 32, 015502). In our tests it is 0.7 eV too wide in TiO₂, whose shell is empty, and in LiCoO₂, whose cobalt has no moment, it is 6.5 eV where HSE06 gives 4.2.", "The defect seems to be neutral at every Fermi level, with no level found in the gap. No positive state was found to be stable in the gap. No negative state was found to be stable in the gap.", "Counting from the valence-band top, the study from r²SCAN's energies, in HSE06's gap of 1.7 eV, has (0/−1) at 0.04 eV. That puts (0/−1) 1.68 eV below HSE06's conduction-band bottom.", "At a charge of 0, with one unpaired electron, it has 3 P at 2.21 to 2.28 Å and 1 Mn at 2.25 Å, where P had 3 P at 2.18 to 2.26 Å and 1 Mn at 2.23 Å.", "At a charge of 0, DD-RSH-CAM leaves a force of 1.6 eV/Å, net of any in the perfect cell, on an atom, so that state might gain up to some tenths of an eV by relaxing.", "At a charge of 0 the host's own atoms have taken moments in the hybrid, which the runs without spin lack. That can make it far too stable, so these levels and energies can't be trusted.", "In our runs such a defect very seldom keeps an odd electron at every Fermi level, so another stable charge and its level may well have been missed. Only the nearest neighbours are listed, so longer bonds may be left out.", "Another form of this crystal is 1 meV per atom lower, so this one may be unstable to a distortion that this supercell can't hold.", "The remaining notes are on the crystal's structure and ground state.", "At its size, the gap in r²SCAN is typically 20 to 40% too narrow, by our tests, and can be under half the real one."]}, "run_times": {"this_property": ["Our DFT code, r²SCAN DFPT permittivity and Born charges with their ground state (20 atoms, 144 k-points, further k-points of its own for the field's response): 64 s on 16 vCPUs (AMD EPYC).", "Our DFT code, RPA@r²SCAN dielectric matrix at one q-point with its ground state (20 atoms, 3 k-points, 1,210 empty bands, 150 eV screening cutoff): 39 s on 16 vCPUs (AMD EPYC).", "Our DFT code, DD-RSH-CAM single point (20 atoms, 75 k-points): 7.3 min on 16 vCPUs (AMD EPYC).", "Our DFT code, DD-RSH-CAM's screened stand-in single point with band energies (20 atoms, 75 k-points, bands at 4 k-points): 8.7 min on 16 vCPUs (AMD EPYC).", "Our DFT code, r²SCAN single point (20 atoms, 40 k-points): 15 s on 4 vCPUs (Intel Xeon 6975P-C).", "Our DFT code, HSE06 single point with band energies (20 atoms, 75 k-points, bands at 4 k-points): 14 min on 16 vCPUs (Intel Xeon).", "Our DFT code, r²SCAN single point with band energies (20 atoms, 75 k-points, bands at 4 k-points): 18 s on 4 vCPUs (Intel Xeon 6975P-C).", "Our DFT code, r²SCAN DFPT Γ-point phonons, permittivity and Born charges with their ground state (20 atoms, 144 k-points, further k-points of its own for the field's response): 8 s on one H100 GPU.", "pydefect, finite-size charge corrections, 10 runs: 2 to 4 s each on 4 vCPUs (AMD EPYC), summing to 29 s.", "Its runs, timed or not, include those on the perfect crystal, and the semilocal search for the defect's structures."]}}